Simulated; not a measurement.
{"formula": "Ag3Sn2Si3P6", "space_group": "I-43m", "property": "point defect", "of": {"defect": "S on P's site"}, "method": {"name": "r²SCAN supercell at one k-point, searched from several starting structures in PBEsol, corrected for its size, and set against HSE06's band edges", "program": "VASP 6.6.1, with our DFT code for the band edges and the permittivity, and pydefect 0.10.1 for the correction", "known_error": "Twenty donors' levels were 0.15 eV from measured ones on average, but the seven deeper than 0.1 eV were 0.4 off and the worst 1.4; formation energies were 0.5 eV off for Schottky and Frenkel pairs, nearly all in halides, and a like calculation of neutral oxygen vacancies was 0.8 eV off."}, "notes": ["Charges from +1 to −1 were calculated, in a supercell of 56 atoms whose images lie 10.4 Å apart. There, at one mean-value k-point, away from Γ, VASP relaxed twelve defect structures with PBEsol, and then, with r²SCAN, the best at each charge that the defect held. A relaxation stops, often at its first step in the second functional, once it is predicted to gain under 4 meV more in the first or 8 meV in the second, and that gain is counted. One that runs out of steps may have up to 50 meV left. The size correction (after Kumagai and Oba) uses a static permittivity of 19.6, from our DFT code's perturbation theory with r²SCAN. That functional gives this crystal a direct gap of only 0.40 eV, so the permittivity is a rough one, from a coarse k-mesh that avoids the points of high symmetry."], "caution": "Some of these results are doubtful; see the notes after them.", "values": {"host_band_gap_eV": 0.51, "stable_charges": [1, 0, -1], "transition_levels": [{"charges": "+1/0", "above_valence_band_eV": 0.31, "below_conduction_band_eV": 0.2}, {"charges": "0/-1", "above_valence_band_eV": 0.49, "below_conduction_band_eV": 0.02}], "formation_energy_with_fermi_level_at_valence_band_top_eV": {"+1": 1.08, "0": 1.39, "-1": 1.88}, "formation_energy_with_fermi_level_in_mid_gap_eV": 1.34, "growth_for_these_energies": {"favours_the_defect": "most", "chemical_potentials_from_elements_at_0_K_eV": {"S": -1.02, "P": -0.27}, "in_equilibrium_with": ["elemental Ag", "elemental Sn", "solid SiS₂ from the Materials Project"]}, "unpaired_electrons": {"+1": 0, "0": 1, "-1": 0}, "capture_of_a_carrier": {"charge_before": 0, "captures": "hole", "zero_phonon_line_eV": 0.31, "relaxation_energy_eV": 0.08, "mean_phonon_energy_meV": null, "huang_rhys_factor": null, "classical_barrier_to_nonradiative_capture_eV": null, "emission_peak_if_radiative_eV": 0.23, "emission_width_at_300_K_eV": 0.15}}, "structure": {"cell": {"a": 10.407}, "sites": [["Ag", "12e", 0.1966, 0, 0], ["Sn", "8c", 0.2053, 0.2053, 0.2053], ["Si", "12d", 0.25, 0.5, 0], ["P", "24g", 0.1257, 0.1257, 0.6266]], "relaxed_in": "r²SCAN", "starting_structure": "a measured one from the Crystallography Open Database"}, "ground_state": {"method": "r²SCAN", "program": "our DFT code", "energy_above_hull_meV_per_atom": 0, "magnetic_order": "none"}, "notes_on_the_results": {"notes": ["Aligned by the mean electrostatic potential, HSE06's valence-band top lies 0.08 eV below r²SCAN's, and its conduction-band bottom 0.06 eV above r²SCAN's, whose gap is 0.36 eV with the supercell's settings. These values leave out spin–orbit coupling, which hardly changes the ground state's gap. Unless it is said below, a deep level stays put while those edges move, so its depth changes by that edge's shift.", "At a charge of +1, it has 2 Si at 2.25 Å and 1 Sn at 2.74 Å, where P had 2 Si at 2.26 Å, 1 Ag at 2.61 Å and 1 Sn at 2.62 Å (of which 1 Ag is now 2.93 Å away). At a charge of 0, with one unpaired electron and 33% of the atoms' spin on one Sn, it has 2 Si at 2.23 Å, where P had 2 Si at 2.26 Å, 1 Ag at 2.61 Å and 1 Sn at 2.62 Å (of which 1 Ag is now 2.86 Å away and 1 Sn is now 2.95 Å away). At a charge of −1, it has 1 Si at 2.14 Å and 1 Sn at 2.59 Å, where P had 2 Si at 2.26 Å, 1 Ag at 2.61 Å and 1 Sn at 2.62 Å (of which 1 Ag is now 2.81 Å away and 1 Si is now 3.38 Å away), and one Si atom has moved 1.1 Å away from the defect's site.", "At a charge of 0 the defect can capture a hole from the valence-band top, which frees 0.31 eV. The atoms then move, by 1.8 amu^½ Å in mass-weighted distance, and give 0.08 eV to phonons, so the emission peaks at 0.23 eV. They relax too little within the cell for the phonons' energy to be told from noise, but by a classical estimate the band is 0.15 eV wide at half its height at 300 K. As it came, that energy is 24 meV, for a Huang–Rhys factor of 3.2, which is only for information. The two states' parabolas cross 0.17 eV up, which is the classical barrier to capture without light. Any error in HSE06's gap passes into these energies. With so little relaxation the barrier can't be told from noise either. In our tests in GaN, this method's emission peaks were 0.15 to 0.9 eV too low.", "The level (0/−1) lies inside r²SCAN's own conduction band, and would leave the gap if it moved with that edge to HSE06's. The level (0/−1) lies so near the conduction-band bottom that the charge −1 may not be stable. The charge 0 is stable by only 0.09 eV, which is within this method's error, so it may not be stable at all. Only the nearest neighbours are listed, so longer bonds may be left out.", "The remaining notes are on the crystal's structure and ground state.", "In r²SCAN, a gap as narrow as this crystal's is often half the real one, or less."]}, "run_times": {"this_property": ["Our DFT code, r²SCAN single point (28 atoms, 3×3×3 k-mesh): 10 s on 4 vCPUs (Intel Xeon 6975P-C).", "Our DFT code, HSE06 single point with band energies (28 atoms, 3×3×3 k-mesh, bands at 2 k-points): 2.4 min on 16 vCPUs (AMD EPYC).", "Our DFT code, r²SCAN single point with band energies (28 atoms, 32 k-points, bands at 4 k-points): 20 s on 4 vCPUs (AMD EPYC 9R45).", "Our DFT code, r²SCAN DFPT permittivity and Born charges with their ground state (28 atoms, 3×3×3 k-mesh): 5.4 min on 16 vCPUs (AMD EPYC).", "Our DFT code, r²SCAN DFPT Γ-point phonons with their ground state (28 atoms, 3×3×3 k-mesh): 3.0 min on one H100 GPU.", "pydefect, finite-size charge corrections, 13 runs: 2 to 4 s each on 4 vCPUs (AMD EPYC), summing to 37 s.", "Its runs, timed or not, include those on the perfect crystal, and any on an element, but not those behind its hull of competing phases."]}}